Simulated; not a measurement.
{"formula": "ZnGe0.25Si0.75P2", "space_group": "I-42d", "property": "random alloy", "of": {"alloy": "ZnGe1-xSixP2", "x": 0.75}, "method": {"name": "r²SCAN on a special quasirandom cell of 128 atoms, at 0 K and without the entropy of mixing; the gap is HSE06's without spin–orbit coupling, self-consistent on one k-point, plus what a dense mesh adds in the end members, and with degenerate band edges averaged", "program": "The DFT code, and icet 4.0 for the arrangement", "known_error": "In our tests on 14 alloys of tetrahedral semiconductors, the gap (with spin–orbit coupling, where that was calculated) was on average 0.2 eV narrower than the measured one (mostly at low temperature); outside the nitrides the bowing was on average 0.1 eV off, and usually too small; and six alloys' interaction parameters lay on average 0.03 eV from those fitted to phase diagrams, usually above."}, "notes": ["A point with no name holds a band edge of an end member, and in the alloy may lie on a valley's slope.", "The distances are means over each shared site's 4 nearest atoms.", "The formation energy is relative to hcp Zn, diamond Si, diamond Ge and black P (measured enthalpies usually start from red P or else from white P, which lies higher).", "Coordinates of k are in the reciprocal axes of the conventional cell."], "caution": "Some of these results are doubtful; see the notes after them.", "values": {"band_gap_eV": 1.99, "band_gap_with_spin_orbit_eV": 1.98, "gap_type": null, "valence_top_at": "Γ", "conduction_bottom_at": "Γ", "gaps_to_the_conduction_edge_at_other_points_eV": {"near k = (0.14, 0, 1)": 2.01}, "bowing_at_this_x_eV": 0.05, "end_members_gaps_in_this_structure_eV": {"ZnGeP2": 1.89, "ZnSiP2": 1.98}, "mixing_energy_meV_per_atom": 0.9, "interaction_parameter_eV_per_shared_site": 0.02, "formation_energy_eV_per_atom": -0.375, "density_g_per_cm3": 3.61, "volume_Å3_per_atom": 19.15, "volume_above_vegards_law_percent": 0.0, "mean_nearest_neighbour_distances_Å": {"Ge–P": 2.32, "Si–P": 2.26}}, "structure": {"cell": {"a": 5.395, "c": 10.531}, "sites": [["Zn", "4a", 0, 0, 0], [{"Ge": 0.25, "Si": 0.75}, "4b", 0, 0, 0.5], ["P", "8d", 0.2637, 0.25, 0.125]], "relaxed_in": "r²SCAN", "starting_structure": "one between the relaxed ZnGeP2 and ZnSiP2, both begun in the structure of ZnGeP2, which is a measured one from the Crystallography Open Database"}, "ground_state": {"method": "r²SCAN", "program": "dft", "energy_above_hull_meV_per_atom": 1}, "notes_on_the_results": {"notes": ["The direct and indirect gaps are too close to tell which is the smaller.", "The bowing is of the gap at Γ, which is 2.04 eV in ZnGeP2 and 1.98 in ZnSiP2.", "The structure is the supercell's average, in ZnGeP2's symmetry, and the atoms lie up to 0.07 Å from its sites. A learned potential took the relaxation's first steps, and DFT finished it."]}, "run_times": {"this_property": ["r²SCAN single point, 2 runs (8 atoms): 4 s (75 k-points, spin-polarised) and 7 s (245 k-points) on 4 vCPUs.", "r²SCAN relaxation (8 atoms, 75 k-points, 4 steps): 6 s on 4 vCPUs (AMD EPYC 9R45).", "r²SCAN single point with band energies, 2 runs (8 atoms, 75 k-points): 4 s (bands at 16 k-points) and 11 s (bands at 62 k-points) on 4 vCPUs (AMD EPYC).", "The learned potential PET-MAD, first guess at the structure, which DFT may not use (8 atoms): 19 s on 4 vCPUs (AMD EPYC).", "r²SCAN single point, 4 runs (8 atoms): from 6 s (75 k-points, spin-polarised) to 12 s (128 k-points) on 4 vCPUs (AMD EPYC), summing to 33 s.", "r²SCAN relaxation (8 atoms, 75 k-points, 4 steps): 6 s on 4 vCPUs (AMD EPYC).", "r²SCAN relaxation (128 atoms, 2×2×2 k-mesh, 4 steps): 1.8 min on 16 vCPUs (AMD EPYC).", "r²SCAN single point with band energies, 4 runs (8 atoms): from 6 s (75 k-points, bands at 11 k-points) to 9 s (75 k-points, bands at 61 k-points) on 4 vCPUs (AMD EPYC), summing to 28 s.", "r²SCAN single point with band energies (128 atoms, 1 k-point, bands at 9 k-points): 92 s on 16 vCPUs (AMD EPYC).", "The learned potential PET-MAD, relaxations of the shaken end members, with the choice of their supercell (128 atoms): 86 s on 4 vCPUs (AMD EPYC).", "HSE06 single point with band energies, 4 runs (8 atoms, bands at 4 k-points): from 10 s (75 k-points) to 29 s (16 k-points) on 16 vCPUs, summing to 74 s.", "icet and the learned potential PET-MAD, search for a special quasirandom structure, and its relaxation to start DFT from (128 atoms): 50 s on 4 vCPUs (AMD EPYC).", "r²SCAN+SOC single point with band energies, 2 runs (8 atoms, 16 k-points, bands at 4 k-points): 9 to 12 s each on 4 vCPUs (AMD EPYC).", "HSE06 single point with unfolded bands (128 atoms, 1 k-point, bands at 3 k-points): 21 min on 32 vCPUs (AMD EPYC).", "Together these used 13 vCPU-hours.", "Its runs, timed or not, include those on its pure end members."]}}